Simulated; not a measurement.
{"formula": "Fe3B4", "space_group": "Immm", "property": "surface energy and work function", "of": {"face": "(0 1 1)", "termination": "half a plane of Fe, with B at 0.42 Å beneath it as cut"}, "method": {"name": "r²SCAN on a slab", "program": "dft", "known_error": "In our r²SCAN tests on four faces of Fe and Ni, work functions were 0.25 to 1.0 eV too low, and Fe's mean surface energy matched measurement; other magnets' are untested."}, "notes": ["The slab was started in the crystal's magnetic order, and no other was tried at the face.", "The surface stress is rough: in our test on one face of a metal, it went from 0.8 to 1.9 N/m with the mesh and the thickness.", "The moments are sizes, for each element's outermost atoms, however deep those lie. Each is within a sphere whose radius is about 0.4 of its atom's shortest bond, so a change in that bond at the face changes the value by that alone.", "The cut leaves half of one plane on each side, and a face that ends in a whole plane can have very different values.", "The cut breaks 52.9 Fe–B (2.12 to 2.36 Å), 21.2 Fe–Fe (2.66 to 2.76 Å) and 10.6 B–B (1.78 Å) bonds per nm², for the two new faces together.", "The slab is bare and stoichiometric. A learned potential (PET-OMat) chose its cut and starting positions, from which r²SCAN relaxed it. A reconstruction may have been missed, and no other thickness was tried.", "The remaining notes are on the crystal's structure and ground state.", "r²SCAN puts the magnetic metals Cr, Fe and Co too low in energy beside many of their compounds, so one that has been made can seem unstable, most of all where that element is among its competing phases.", "r²SCAN can give a metal moments that are too large, or that the real one lacks, and can choose the wrong order."], "structure": {"cell": {"a": 2.909, "b": 2.94, "c": 12.666}, "sites": [["Fe", "2a", 0, 0, 0], ["Fe", "4j", 0.5, 0, 0.316], ["B", "4i", 0, 0, 0.4323], ["B", "4j", 0.5, 0, 0.147]], "relaxed_in": "r²SCAN", "starting_structure": "a calculated one from the Alexandria database", "slab": {"atoms": 56, "thickness_A": 11.5, "surface_cell": {"a": 2.91, "b": 13.0, "gamma": 90.0}}}, "values": {"surface_energy_J_per_m2": 2.84, "work_function_eV": 4.85, "tensile_surface_stress_averaged_over_directions_N_per_m": 1.9, "outer_atoms_move_out_from_slab_middle_A": {"Fe": -0.26}, "moment_within_spheres_of_topmost_atoms_μB": {"Fe": 2.27}, "their_moment_within_spheres_in_the_crystal_μB": {"Fe": 1.82}}, "ground_state": {"method": "r²SCAN", "program": "dft", "energy_above_hull_meV_per_atom": 72, "magnetic_order": "antiferromagnetic"}, "notes_on_the_results": {"notes": ["Another cut of this face gives 2.82 J/m², as the mean of its two sides."]}, "run_times": {"this_property": ["The learned potential PET-OMat, first guess at the structure, which DFT may not use (14 atoms): 10 s on 4 vCPUs (Intel Xeon).", "The learned potential PET-OMat, screening and relaxations of candidate slabs, 4 runs: from 22 s (at most 96 atoms, 1 face) to 3.2 min (at most 96 atoms, 12 faces) on 16 vCPUs, summing to 6.2 min.", "r²SCAN relaxation in a fixed cell, 4 runs (spin-polarised, cell with vacuum): from 19 s (14 atoms, 169 k-points, 4 steps) to 3.2 min (84 atoms, 27 k-points, 6 steps) on 16 vCPUs (AMD EPYC), summing to 7.9 min.", "r²SCAN single point, 7 runs (spin-polarised): from 20 s (14 atoms, 2,166 k-points) to 4.8 min (84 atoms, 70 k-points, cell with vacuum) on 16 vCPUs, summing to 12 min.", "Together these used 7.1 vCPU-hours.", "These runs were for 4 cuts of its faces together."]}}